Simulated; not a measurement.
{"formula": "MgZr2Ag", "space_group": "P4mm", "property": "electric field gradients and quadrupole couplings", "method": {"name": "r²SCAN", "program": "dft", "known_error": "In our tests on 74 crystals, 83 quadrupole couplings of various elements lay typically 10% from the measured ones, and within 25% four times in five, though small ones can be far off."}, "notes": ["The gradients are for atoms at rest. Vzz is the tensor's principal value of largest size. A coupling is the size of eQVzz/h, for the isotope's tabulated quadrupole moment Q (Stone, IAEA, INDC(NDS)-0833, 2021). A site's number counts its element's sites in the structure's order."], "caution": "Some of these results are doubtful; see the notes after them.", "structure": {"cell": {"a": 3.196, "c": 8.319}, "sites": [["Mg", "1a", 0, 0, 0], ["Zr", "1a", 0, 0, 0.4507], ["Zr", "1b", 0.5, 0.5, 0.7106], ["Ag", "1b", 0.5, 0.5, 0.2055]], "relaxed_in": "r²SCAN", "starting_structure": "a calculated one from the Alexandria database"}, "values": {"sites": {"Mg": {"Vzz_1e21_V_per_m2": -0.27, "asymmetry": 0.0, "Vzz_axis": "along c", "isotope": "25Mg", "quadrupole_coupling_size_MHz": 1.3, "highest_NQR_line_MHz": 0.39}, "Zr1": {"Vzz_1e21_V_per_m2": -1.24, "asymmetry": 0.0, "isotope": "91Zr", "quadrupole_coupling_size_MHz": 5.29, "highest_NQR_line_MHz": 1.59}, "Zr2": {"Vzz_1e21_V_per_m2": -0.01}, "Ag": {"Vzz_1e21_V_per_m2": -1.52, "asymmetry": 0.0}}}, "ground_state": {"method": "r²SCAN", "program": "dft", "energy_above_hull_meV_per_atom": 8, "magnetic_order": "none"}, "notes_on_the_results": {"notes": ["At Zr1, Zr2 and Ag, a coarser mesh of k-points may change the gradient by up to a quarter, or by 0.04 × 10²¹ V/m² where it is small.", "At Zr2 the asymmetry comes out as 0.00, and 91Zr's coupling and highest NQR line as 0.055 and 0.017 MHz. Only Vzz is given as a value, and it shows only that the gradient is near zero, since in a metal so small a one may be mostly the k-mesh's noise."]}, "run_times": {"this_property": ["r²SCAN single point with electric field gradients (4 atoms, 11,664 k-points): 21 s on 16 vCPUs (AMD EPYC).", "r²SCAN single point with electric field gradients (4 atoms, 4,536 k-points): 33 s on 4 vCPUs (AMD EPYC).", "Together these used 7.8 vCPU-minutes."]}}